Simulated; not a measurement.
{"formula": "CaYSc", "space_group": "C2/m", "property": "orbital make-up of the electronic states", "method": {"name": "r²SCAN, with Löwdin's projections of the states", "program": "our DFT code", "known_error": "In our tests on 61 crystals, our DFT code and VASP agreed within 0.05 eV on a centre and 1 point on a share nine times in ten, but another choice of orbitals often changes a share by 10 to 60% of itself, and typically moves a centre by 0.1 eV, or by 0.3 for an early metal's d and 0.7 for a metal's p."}, "notes": ["Our DFT code projects the states on free atoms' orbitals, made orthogonal by Löwdin's method, and our own script averages over energy, so counts and shares are approximate.", "A shell's centre is the mean energy of the middle 80% of its filled states, over all its element's atoms, and its marks are the means around their 10% and 90% points. Its count includes its share of the bonds, so a formally empty shell has one too.", "Energies are from the Fermi level, and states are counted down to −17 eV. A shell may have gaps between its marks, so its centre is a mean and needn't be a level. Weight in a distant band can pull a mark far out, and the centre too.", "Densities of states are of both spins, and are converged to about 5%, except beside narrow peaks and in dips. Those at the Fermi level are averaged over about 0.1 eV, so beside a steep edge they take in its tail.", "The rest of the states lies in shells that aren't named, such as most elements' outer s, or in no orbital, as between the atoms. Most metals' empty p shells aren't projected on, so their neighbours' counts and shares take in part of that weight.", "The empty d shell of Ca is projected on for the shares, and not for the counts.", "The d shells of Ca, Y and Sc are wide enough to take in part of the neighbours' states, so their weight in the filled states and at the Fermi level can be too high."], "caution": "The crystal's structure or ground state is in some doubt; see the notes after the results.", "structure": {"cell": {"a": 12.275, "b": 3.688, "c": 9.356, "beta": 111.02}, "sites": [["Ca", "4i", 0.1565, 0, 0.0819], ["Y", "4i", 0.4999, 0, 0.3118], ["Sc", "4i", 0.1967, 0, 0.5922]], "relaxed_in": "r²SCAN", "starting_structure": "a calculated one from the Alexandria database"}, "values": {"filled_shells": {"Y 4d": {"electrons_per_atom": 2.2, "centre_eV": -0.85, "lower_mark_eV": -1.9, "upper_mark_eV": -0.2}, "Sc 3d": {"electrons_per_atom": 1.8, "centre_eV": -0.73, "lower_mark_eV": -1.6, "upper_mark_eV": -0.2}}, "states_at_the_fermi_level_per_eV_per_atom": 0.93, "mean_states_per_eV_per_atom_in_ranges_from_the_fermi_level": {"−1.5 to 0 eV": 1.12, "−0.3 to 0 eV": 1.02, "0 to 0.3 eV": 0.9, "0 to 1.5 eV": 1.66}, "shares_at_the_fermi_level_percent": {"Y 4d": 35, "Sc 3d": 33, "Ca 3d": 14, "the rest": 17}, "states_at_the_fermi_level_per_eV_per_atom_of_its_element": {"Ca 3d": 0.4, "Y 4d": 0.97, "Sc 3d": 0.93}}, "ground_state": {"method": "r²SCAN", "program": "our DFT code", "energy_above_hull_meV_per_atom": 98, "magnetic_order": "antiferromagnetic"}, "notes_on_the_results": {"notes": ["Within 1.5 eV of the Fermi level the density of states, per eV and atom and averaged over about 0.1 eV, is highest (2.33) at +1.05 eV. Within 1.5 eV of the Fermi level it is lowest (0.83) at the lower end of that range.", "The remaining notes are on the crystal's structure and ground state.", "Only some starts reach its moments, and DFT often gives such a metal moments that the real one lacks, so this one's may not be real."]}, "run_times": {"this_property": ["Our DFT code, r²SCAN single point with density of states, 4 runs (12 atoms, 120 k-points, 864-point k-mesh for the density of states, spin-polarised): 1.7 to 3.3 min each on 16 vCPUs (AMD EPYC), summing to 10 min.", "Of these, the runs added for the analysis of the shells (methods run: r²SCAN) used 80 vCPU-minutes.", "Of these, the runs added for the analysis of the Fermi level (methods run: r²SCAN) used 79 vCPU-minutes.", "A calculation may also rest on runs that weren't added for it."]}}